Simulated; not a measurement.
{"formula": "Gd6OsO12", "space_group": "R-3", "property": "lattice thermal conductivity", "of": {"temperature_K": 300}, "method": {"name": "the phonons' Boltzmann equation with three-phonon, four-phonon and isotope scattering but none by spins, and wave-like tunnelling between branches, on forces from r²SCAN", "program": "The DFT code, phono3py 4.13 and FourPhonon 1.3, with our own scripts for the force constants", "known_error": "Our test against measurement left out runs that failed such a check."}, "notes": ["The crystal is taken as perfectly ordered, and any mixing of its elements on one kind of site, as in a solid solution, would usually lower the conductivity, and greatly if their masses differ widely.", "Wavevectors q are in the reciprocal axes of the conventional cell.", "The values leave out spin–orbit coupling.", "The remaining notes are on the crystal's structure and ground state.", "The magnetic orders were compared without spin–orbit coupling, which is strong on Os, and can change which is lowest.", "r²SCAN can choose the wrong magnetic order, or give one to a crystal that really has none."], "caution": "Some of these results are doubtful; see the notes after them.", "structure": {"cell": {"a": 9.894, "c": 9.461}, "sites": [["Gd", "18f", 0.0445, 0.2556, 0.6452], ["Os", "3a", 0, 0, 0], ["O", "18f", 0.0343, 0.2246, 0.4017], ["O", "18f", 0.0405, 0.1826, 0.8906]], "relaxed_in": "r²SCAN", "starting_structure": "a guess, made by putting other elements into another crystal's structure, and relaxing or resizing it with learned potentials"}, "values": {"conductivity_W_per_m_K": null}, "ground_state": {"method": "r²SCAN", "program": "dft", "energy_above_hull_meV_per_atom": 0, "magnetic_order": "ferrimagnetic", "kind_of_order_is_decided_in_this_method": false}, "notes_on_the_results": {"notes": ["The conductivity isn't settled, since the fitted force constants miss the cubic forces by 25.2%, where the limit is 25%. That is a failure of the fit, which in a magnet or a metal can come of the electrons changing their state as the atoms move.", "The solution itself came to 2.07 W/(m K), as a mean over directions. That and the figures below may be far off, and count as no values. The force constants were fitted to the forces in 74 randomly displaced supercells, without the long-range forces of Born charges, for which the crystal's gap in r²SCAN is too narrow.", "By direction, the solution came to 1.99 W/(m K) in the plane of a and b, and 2.24 along c.", "The forces are those of the ferrimagnetic state that was calculated, at 0 K. Its spins then have less symmetry than the crystal, so the fit averages the force constants over their domains, and misses the harmonic forces by 5.4%. Heat that the spins carry is left out, and so is their scattering of phonons. That scattering would lower the lattice's part, above all where the spins are disordered. In our test at 300 K, MnF₂, MnO and MnTe, and NiO and Fe₂O₃ with a U, came out at 0.7 to 1.4 times their measured conductivities, but Cr₂O₃ at 3.4 times.", "The heat capacity is 2.42 MJ/(m³ K). In displacements as large as classical thermal motion's, the cubic forces are 15% of the harmonic ones. The strongest bonds set that figure, which says little of a loosely held atom. Over all the modes, most of which carry little heat, the phonons' widths are on average 4.7% of their frequencies. Four-phonon collisions make 20% of the scattering of those that carry the heat.", "Half of the heat is carried by phonons below 54 cm⁻¹, and nine tenths below 221, in a spectrum that reaches 706. Half is carried by free paths of over 14 nm, in modes that hold 0.91% of the heat capacity. Half is carried by phonons that are faster than 2.5 km/s, and half by those that live longer than 4.8 ps. These medians follow whichever modes still carry the heat, so more scattering can raise them.", "By frequency, in steps of 50 cm⁻¹ from zero, the shares of the heat are 44, 33, 9, 3, 1, 2, 2, 2 and 2%, with 3% above 450. By branch, counted from the lowest at each wavevector, the first 6 carry 14, 39, 17, 2, 1 and 1%, and the other 51 together 25%.", "These are the 8 modes with the largest shares of the heat on this mesh of 375 wavevectors, each with its number of equivalent wavevectors, its frequency, speed and lifetime, and their joint share: branch 2 at q = (1/5, 0, 0), ×6, 21 cm⁻¹, 2.8 km/s, 27 ps, 6.6%; branch 3 at q = (0, 0, 1/5), ×2, 39 cm⁻¹, 5.3 km/s, 15 ps, 4.2%; branch 2 at q = (1/5, 0, 1/5), ×6, 31 cm⁻¹, 2.8 km/s, 19 ps, 3.9%; branch 3 at q = (1/5, 0, 0), ×6, 39 cm⁻¹, 4.8 km/s, 4.8 ps, 3.3%; branch 2 at q = (0, 1/5, 1/5), ×6, 29 cm⁻¹, 2.7 km/s, 17 ps, 3.3%; branch 3 at q = (0, 1/5, 1/5), ×6, 53 cm⁻¹, 4.8 km/s, 5.5 ps, 3.2%; branch 3 at q = (1/5, 0, 1/5), ×6, 52 cm⁻¹, 4.4 km/s, 4.3 ps, 2.2%; branch 2 at q = (1/5, 1/5, 1/5), ×6, 44 cm⁻¹, 2.7 km/s, 12 ps, 1.9%. The modes nearest Γ also stand for the longer waves that the mesh misses, so their shares, and those of the lowest frequencies, depend on the mesh. The four-phonon rates are sampled at random, so the lifetime and share of a mode that is scattered mostly that way can be far off.", "It would be 21% higher without four-phonon scattering, the same with one isotope of each element, and the same by relaxation times, which treat every collision as resisting the flow. Tunnelling between modes gives 27% of it, or 0.57 W/(m K), which is left out of the shares of the heat above. Our own correction for the longest sound waves, which phono3py's mesh samples poorly, gives 10% of the conductivity. In grains of 100 nm, whose walls scatter every phonon, it is 1.81 W/(m K), or 87% as much. That includes 0.57 W/(m K) of tunnelling, which was calculated again with the walls' scattering added to the modes' widths. Of the heat in those grains, tunnelling aside, half is carried below 58 cm⁻¹ and nine tenths below 298, and the lowest three branches carry 65%. With tunnelling, the conductivity within such a grain is 1.75 W/(m K) along a, 1.75 along b and 1.92 along c. Tunnelling isn't calculated again for the mean values without four-phonon scattering and with one isotope of each element, but is held at 0.57 W/(m K).", "By the fitted force constants, the lowest optical mode at Γ is 74 cm⁻¹, with 88% of its kinetic energy on Gd and 12% on O; and the lowest mode of the waves that double the cell, at q = (0, 1/2, 1), is 54 cm⁻¹, with 86% of its kinetic energy on Gd and 14% on O. A mode can be low because its atoms are heavy, so these shares needn't show which atom is held most loosely.", "At 300 K its phonons are strongly damped. Heat then also shifts their frequencies, which is left out, and can change the value by a third or more.", "A separate calculation of its harmonic spectrum, by frozen waves, found no imaginary mode at its own wavevectors.", "The remaining notes are on the crystal's structure and ground state.", "The magnetic order is undecided, since the lowest states are too close to rank with confidence.", "The gap depends on the order: in r²SCAN and on the same k-points, another state, with opposed spins and no net moment, has a gap that is 0.10 eV wider.", "In its magnetic order, a distortion strains the crystal by up to 0.7% and shifts atoms by up to 0.04 Å, which is averaged out in the structure that is given.", "Without a U, the gap in r²SCAN of a compound with moments on an open d shell can be several times too narrow."]}, "run_times": {"this_property": ["Drawing of randomly displaced supercells: 2 s on 4 vCPUs (AMD EPYC).", "r²SCAN single point, 78 runs (spin-polarised): from 56 s (57 atoms, 18 k-points) to 13 min (95 atoms, 36 k-points) on 16 vCPUs (Intel Xeon), summing to 5.8 h.", "phono3py and FourPhonon, phonon Boltzmann transport with three-phonon scattering and randomly sampled four-phonon processes, after a fit of force constants to given forces (19 atoms, 375 three-phonon q-points): 3.4 min on 16 vCPUs (AMD EPYC).", "Together these used 94 vCPU-hours."]}}